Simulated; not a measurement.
{"formula": "Ba2Sr3CaTe6", "space_group": "C2/m", "property": "band gap", "method": {"name": "HSE06, without phonons or spin–orbit coupling, but for the values that name the coupling", "program": "dft", "known_error": "In our tests on 150 semiconductors to which it gave 1 to 4 eV, HSE06 missed the measured gap by 0.3 eV on average, and was up to about 1 eV too narrow in ionic ones."}, "notes": ["HSE06's band edges were sought on its k-mesh, at points where the ground state's bands lie at or near their edges, and where its own levels pointed to a narrower gap. So a place that symmetry doesn't fix is usually taken from those bands, and is only rough.", "The change that spin–orbit coupling makes to the gap is from HSE06 made self-consistent with it.", "In our tests on 16 gaps under 4 eV, HSE06 with the coupling was 0.2 eV narrower than measured on average, and it can be 1 eV narrower in an ionic crystal.", "Coordinates of k are in the reciprocal axes of the conventional cell."], "structure": {"cell": {"a": 20.764, "b": 4.764, "c": 9.545, "beta": 103.29}, "sites": [["Ba", "4i", 0.3351, 0, 0.1694], ["Sr", "2a", 0, 0, 0], ["Sr", "4i", 0.3324, 0, 0.6644], ["Ca", "2c", 0, 0, 0.5], ["Te", "4i", 0.163, 0, 0.5723], ["Te", "4i", 0.1637, 0, 0.0914], ["Te", "4i", 0.4962, 0, 0.7387]], "relaxed_in": "r²SCAN+rVV10", "starting_structure": "a calculated one from the Alexandria database"}, "values": {"band_gap_eV": 2.32, "gap_type": "indirect", "valence_top_at": "Γ", "conduction_bottom_at": "zone-boundary point k = (1, 0, 0)", "least_direct_gap_eV": 2.47, "least_direct_gap_at": "near k = (0.44, 0, 0)", "band_gap_with_spin_orbit_eV": 2.02, "least_direct_gap_with_spin_orbit_eV": 2.19}, "ground_state": {"method": "r²SCAN+rVV10", "program": "dft", "energy_above_hull_meV_per_atom": 24, "band_gap_eV": 1.94, "band_gap_with_spin_orbit_eV": 1.68, "magnetic_order": "none"}, "run_times": {"this_property": ["HSE06 single point with band energies (12 atoms, 30 k-points, bands at 4 k-points): 34 s on 32 vCPUs (AMD EPYC).", "HSE06 single point with band energies (12 atoms, 10 k-points, bands at 2 k-points): 24 s on 16 vCPUs (AMD EPYC).", "HSE06+SOC single point with band energies (12 atoms, 10 k-points, bands at 2 k-points): 81 s on 32 vCPUs (AMD EPYC).", "Together these used 68 vCPU-minutes."]}}